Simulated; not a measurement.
{"formula": "YCu2ScO4", "space_group": "P-3m1", "property": "refractive index and optical absorption", "method": {"name": "r²SCAN by independent particles, moved to HSE06's gap, without excitons, local fields, phonons or spin–orbit coupling", "program": "dft", "known_error": "In our tests on 54 crystals with direct gaps over 1.2 eV, it missed the refractive index measured below the gap by 3% on average, while Abbe numbers were about a quarter too high, and absorption near the edge was often only half the measured."}, "notes": ["The onsets share the error of HSE06's gap. In our tests on 80 compounds of Cu or Ag, HSE06 missed the measured gap by 0.35 eV on average, and was usually too narrow.", "The remaining notes are on the crystal's structure and ground state.", "r²SCAN binds monovalent Cu in oxides too weakly against divalent Cu and the metal, by about 0.1 eV for each Cu atom in our test against measurement. So it makes Cu₂O unstable against CuO and Cu, though the real one is stable.", "r²SCAN puts Cu's and Ag's filled d levels too high, so such a compound's gap is typically 0.8 to 1.5 eV too narrow, and can close."], "values": {"refractive_index_at_long_wavelengths": 2.12, "electronic_permittivity": 4.51, "refractive_index_at_589_nm": 2.22, "refractive_index_at_589_nm_by_polarisation": {"across c": 2.28, "along c": 2.09}, "birefringence_at_long_wavelengths": 0.149, "birefringence_at_589_nm": 0.191, "abbe_number": 15, "onset_of_direct_absorption_at_1_per_μm_eV": 3.83, "onset_above_band_gap_eV": 0.09, "onset_of_direct_absorption_at_10_per_μm_eV": 3.87, "direct_absorption_at_589_nm_per_μm": 0, "efficiency_of_an_ideal_solar_cell_0.5_μm_thick_by_direct_absorption_percent": 0.2}, "structure": {"cell": {"a": 3.381, "c": 11.348}, "sites": [["Y", "1a", 0, 0, 0], ["Cu", "2d", "1/3", "2/3", 0.2569], ["Sc", "1b", 0, 0, 0.5], ["O", "2d", "1/3", "2/3", 0.0969], ["O", "2d", "1/3", "2/3", 0.4165]], "relaxed_in": "r²SCAN", "starting_structure": "a calculated one from the Open Quantum Materials Database"}, "ground_state": {"method": "r²SCAN", "program": "dft", "energy_above_hull_meV_per_atom": 59, "magnetic_order": "none"}, "notes_on_the_results": {"notes": ["Every transition is moved up by 1.13 eV, which makes the least direct gap 3.83 eV, as in HSE06. The band gap in HSE06 is 3.74 eV, and without phonons nothing is absorbed between the two.", "The transition across r²SCAN's least direct gap, at M, is allowed: its Kane energy 2|p|²/m is 1.82 eV, as a mean over polarisations (2.7 across c and 0.06 along c).", "Some polarisation reaches 1 per μm at 3.83 eV, and at 3.92 eV all of them do, a spread of 0.08 eV. By axis, it is first reached at 3.83 eV across c and 3.92 eV along c.", "Up to 11 eV, the mean ε₂, smoothed, has peaks of 4.7 at 4.1 eV, 7.2 at 4.9 eV, 5.2 at 7.6 eV and 4.3 at 10.1 eV."]}, "run_times": {"this_property": ["HSE06 single point with band energies (8 atoms, 98 k-points, bands at 5 k-points): 13 s on 16 vCPUs (AMD EPYC).", "r²SCAN single point with independent-particle optics, 2 runs (8 atoms, 192 k-points): 9 s (1 k-point for the optics, 24 empty bands) and 3.5 min (35 empty bands) on 4 vCPUs (AMD EPYC).", "Together these used 18 vCPU-minutes."]}}